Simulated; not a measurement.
{"formula": "CsMnF4", "space_group": "P4/n", "property": "dielectric response", "method": {"name": "r²SCAN+U (U = 1.7 eV on Mn) finite displacements for the vibrations and the Born charges, by forces and Berry phases, and HSE06 perturbation theory for the electronic permittivity, at 0 K, in its magnetic order", "program": "dft", "known_error": "In our tests of this method on magnetic insulators in which HSE06 gave a value, most of them with a U, the electronic permittivity was typically 5% from the measured one (12 crystals, whose mean errors reached 10%), and the static one typically 7% (15, many measured at room temperature, whose mean errors reached 21%)."}, "notes": ["Perturbation theory here doesn't take r²SCAN with spin, so the electronic permittivity is HSE06's, on the same structure.", "The indices and the reflectance, at normal incidence, hold well below the gap and above the vibrations, and the polarisability is by Clausius and Mossotti's relation. A single permittivity is a mean over directions, and the single index and the reflectance follow from the mean electronic permittivity. The principal indices are listed lowest first, and the birefringence is their spread.", "Tensors have x along a and y in the plane of a and b, and a Born tensor is that of the atom at its site's listed position, with a row for each direction of the field. An element's sites are numbered in the structure's order.", "The listed frequencies are harmonic, at Γ and transverse, with each degenerate set given once. Stability away from Γ wasn't calculated.", "The remaining notes are on the crystal's structure and ground state.", "In our tests on five chlorides and bromides, the gap in r²SCAN with a U was up to 1.5 eV too narrow. We have tested no fluoride, whose gap may be several eV too narrow.", "r²SCAN+U can choose the wrong magnetic order, or give one to a crystal that really has none."], "caution": "The crystal's structure or ground state is in some doubt; see the notes after the results.", "structure": {"origin_choice": 2, "cell": {"a": 7.973, "c": 6.333}, "sites": [["Cs", "2a", 0.25, 0.75, 0], ["Cs", "2c", 0.25, 0.25, 0.0574], ["Mn", "4e", 0, 0, 0.5], ["F", "8g", 0.0033, 0.7324, 0.5517], ["F", "8g", 0.0253, 0.4653, 0.784]], "relaxed_in": "r²SCAN+U (U = 1.7 eV on Mn)", "starting_structure": "a calculated one from the Materials Project"}, "values": {"static_permittivity": 7.07, "electronic_permittivity": 2.43, "ionic_permittivity": 4.63, "refractive_index": 1.56, "principal_refractive_indices": [1.556, 1.556, 1.567], "birefringence": 0.01, "reflectance_below_the_gap": 0.048, "electronic_polarisability_Å3_per_formula_unit": 7.77, "static_permittivity_tensor": [[7.06, 0, 0], [0, 7.06, 0], [0, 0, 7.07]], "electronic_permittivity_tensor": [[2.42, 0, 0], [0, 2.42, 0], [0, 0, 2.45]], "born_charges_e": [{"site": "Cs1", "mean": 1.37, "tensor": [[1.35, -0.03, 0], [0.03, 1.35, 0], [0, 0, 1.41]]}, {"site": "Cs2", "mean": 1.4, "tensor": [[1.33, 0.04, 0], [-0.04, 1.33, 0], [0, 0, 1.53]]}, {"site": "Mn", "mean": 3.17, "tensor": [[3.33, 0, -0.28], [0.03, 2.85, 0], [-0.09, 0.03, 3.32]]}, {"site": "F1", "mean": -1.16, "tensor": [[-0.7, 0, 0.06], [-0.01, -2.12, -0.22], [0.05, -0.11, -0.66]]}, {"site": "F2", "mean": -1.12, "tensor": [[-0.87, 0.01, -0.13], [0.01, -0.74, 0.18], [-0.12, 0.18, -1.74]]}], "infrared_active_frequencies_cm-1": [41, 69, 76, 82, 89, 96, 163, 165, 178, 181, 242, 246, 259, 281, 309, 325, 533, 540, 598, 605], "permittivity_that_each_adds": [0.35, 1.36, 0.2, 0.47, 0.46, 0.02, 0.0, 0.01, 0.05, 0.0, 1.0, 0.0, 0.12, 0.01, 0.01, 0.02, 0.32, 0.01, 0.01, 0.23], "other_optical_frequencies_cm-1": [26, 41, 43, 61, 74, 82, 83, 86, 92, 127, 154, 160, 162, 164, 166, 186, 224, 229, 253, 276, 277, 278, 325, 375, 434, 455, 535, 539, 542, 544, 592], "highest_polar_longitudinal_frequency_cm-1": 687}, "ground_state": {"method": "r²SCAN+U", "program": "dft", "energy_above_hull_meV_per_atom": 0, "magnetic_order": "ferromagnetic", "kind_of_order_is_decided_in_this_method": false}, "notes_on_the_results": {"notes": ["Of the 4.63 that the ions add to the mean permittivity, 1.36 comes from the vibration at 69 cm⁻¹ (kinetic energy 55% Cs, 25% F and 19% Mn), 1.00 from that at 242 cm⁻¹ (52% F and 48% Mn) and 0.47 from that at 82 cm⁻¹ (40% F, 31% Mn and 29% Cs). The lowest vibration that adds 0.1 or more is at 41 cm⁻¹ (94% Cs), and adds 0.35. The polar vibrations' mean frequency, weighted by what each adds and taken over inverse squares, is 82 cm⁻¹.", "The lowest optical vibration's kinetic energy is 66% Cs and 34% F, and the highest one's 54% F and 45% Mn.", "The structure's symmetry forbids piezoelectricity.", "For comparison, the crystal was relaxed again and calculated wholly in PBEsol, with a U of 3.9 eV on Mn. Its volume there is 0.3% smaller. Its gap on the k-mesh is then 2.18 eV. That gives a mean electronic permittivity of 2.78 and a static one of 8.43, with the lowest vibration at 28 cm⁻¹. That relaxation, and any run in PBEsol with phonons or Berry phases, count in this record's times, but not in its values.", "The remaining notes are on the crystal's structure and ground state.", "The magnetic order is undecided, since the lowest states are too close to rank with confidence.", "The gap depends on the order: in r²SCAN+U and on the same k-points, another state, with opposed spins and no net moment, has a gap that is 0.09 eV wider."]}, "run_times": {"this_property": ["r²SCAN+U finite-difference Γ-point phonons with their ground state (24 atoms, 48 k-points, spin-polarised): 5.2 min on 16 vCPUs (AMD EPYC).", "r²SCAN+U single point with Berry-phase polarisation, 21 runs (24 atoms, 80 k-points, spin-polarised): 15 to 48 s each on 16 vCPUs (AMD EPYC), summing to 13 min.", "HSE06 single point (24 atoms, 3×3×3 k-mesh, spin-polarised): 3.8 min on 16 vCPUs (AMD EPYC).", "HSE06 DFPT permittivity and Born charges with their ground state (24 atoms, 3×3×3 k-mesh, further k-points of its own for the field's response, spin-polarised): 4.3 min on 32 vCPUs (AMD EPYC).", "PBEsol+U single point, 4 runs (24 atoms, spin-polarised): from 14 s (3×3×3 k-mesh, light settings) to 18 s (24 k-points) on 4 vCPUs (AMD EPYC), summing to 64 s.", "PBEsol+U single point (24 atoms, 96 k-points, spin-polarised): 15 s on 16 vCPUs (AMD EPYC).", "PBEsol+U search for the lowest filling of the orbitals, 2 runs (24 atoms, 8 k-points, spin-polarised, light settings): 13 to 17 s each on 4 vCPUs (AMD EPYC).", "PBEsol+U relaxation (24 atoms, 24 k-points, spin-polarised, 7 steps): 18 s on 16 vCPUs (AMD EPYC).", "PBEsol+U single point with band energies, 3 runs (24 atoms, 96 k-points, spin-polarised): from 16 s (bands at 19 k-points) to 18 s (bands at 28 k-points) on 16 vCPUs (AMD EPYC), summing to 51 s.", "PBEsol+U DFPT Γ-point phonons, permittivity and Born charges with their ground state (24 atoms, 48 k-points, further k-points of its own for the field's response, spin-polarised): 3.0 min on 16 vCPUs (AMD EPYC).", "Together these used 9.4 vCPU-hours."]}}